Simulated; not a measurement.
{"formula": "Pt2Cu3Zn4", "space_group": "C2/m", "property": "optical response and colour of a metal", "method": {"name": "r²SCAN", "program": "dft", "known_error": "In our tests on 21 metals, its reflectance near 633 nm missed the measured one by 4 percentage points in the median, but by 19 to 28 in copper, TiN and AuAl₂, and in an earlier test by 38 in VN."}, "notes": ["The spectrum is that of independent particles, without local fields or spin–orbit coupling. The free electrons' damping isn't calculated, but taken as 0.1 eV. The transitions between bands are smeared by 0.1 eV, and their lifetimes, which would smooth peaks and dips, are left out.", "A reflectance is a flat surface's at normal incidence, and the colour is that of its mirror reflection in daylight. They and ε are means over polarisations. The film is free-standing and has that mean ε, and the sunlight is AM1.5G. The sphere is far smaller than the wavelength, and a value for a range is a mean over photon energy.", "r²SCAN puts the filled d bands of Cu too high, so any transitions from them begin too low, in a true metal by some tenths of an eV.", "The lowest plasmon is taken as the first energy at which ε₁ rises through zero with an ε₂ under 2, or under 5 if that zero is sharp. The strongest peak of energy loss can lie far higher. Over 8 eV ε₁ often grazes zero, so the plasmon can be many eV wide, and another zero could have counted. Its energy hasn't been tested against measurement."], "values": {"unscreened_plasma_energy_of_free_electrons_eV": 6.92, "least_unscreened_plasma_energy_over_polarisations_eV": 5.88, "polarisation_of_plasmon_and_onset": "in the direction in which the crystal conducts best", "lowest_plasmon_eV": 14.86, "interband_onset_eV": null, "reflectance_percent": {"450 nm": 51, "550 nm": 66, "633 nm": 78, "650 nm": 79}, "permittivity_at_633_nm": {"ε1": -15, "ε2": 9.3}, "interband_ε2": {"0.5 eV": 67, "0.75 eV": 52, "1 eV": 38, "1.25 eV": 25, "1.5 eV": 19, "2 eV": 8.3, "3 eV": 7.2, "5 eV": 6.8}, "plasmonic_quality_−ε1/ε2_at_633_nm": 1.6, "colour_CIELAB": {"L*": 86, "a*": 4, "b*": 14, "C*": 15}, "sunlight_absorbed_by_an_opaque_piece_percent": 26, "daylight_through_a_10_nm_film_percent": 39, "width_of_hyperbolic_range_eV": 0.0, "absorption_of_a_small_sphere_in_water_um2_per_um3": {"400 to 700 nm": 26, "700 to 1350 nm": 2.6}, "mean_interband_ε2_from_800_to_2500_nm": 38}, "structure": {"cell": {"a": 8.108, "b": 3.831, "c": 7.926, "beta": 105.11}, "sites": [["Pt", "4i", 0.3329, 0, 0.7799], ["Cu", "2a", 0, 0, 0], ["Cu", "4i", 0.3363, 0, 0.4416], ["Zn", "4i", 0.0085, 0, 0.3402], ["Zn", "4i", 0.3346, 0, 0.1125]], "relaxed_in": "r²SCAN", "starting_structure": "a calculated one from the Alexandria database"}, "ground_state": {"method": "r²SCAN", "program": "dft", "energy_above_hull_meV_per_atom": 10, "magnetic_order": "none"}, "notes_on_the_results": {"notes": ["The free electrons' plasma energy is 6.92 eV (7.8 at 7° from a, 6.9 along b and 5.9 nearly perpendicular to the ab plane). The plasmon is given for light polarised in the direction in which the crystal conducts best. That polarisation's ε₁ first rises through zero at 12.00 eV, but with an ε₂ of 2.1 that is too damped to count as a plasmon. With such a loss a zero counts only if its width is under a fifth of its energy, and this one's width is more than that energy. The lowest zero that is sharp, or has little loss, is the plasmon at 14.86 eV.", "Up to 8 eV, the mean ε₂ of the transitions between bands has a local peak of 9.2 at 3.9 eV. For light polarised in the direction in which the crystal conducts best, the ε₂ of the transitions between bands is already over 1 at 0.3 eV, the lowest energy that is looked at, so no onset is given. A clear window, in which it stays under 1 just above the plasmon, is looked for only where the plasmon lies under 5 eV.", "At 633 nm, depending on the polarisation, the reflectance runs from 75 to 83%, a contrast of 8 points.", "The absorption of a small sphere of it in water has no strong, clear peak between 0.5 and 5 eV, but rises to 71 μm² per μm³ by 5 eV. The sphere's plasmon needs ε₁ near −3.5 and a small ε₂.", "From 3.22 eV to 3.91 eV, ε₁ is negative for one polarisation and positive for another. But to count as hyperbolic it has to be larger in size than ε₂ in both, and no such range is 0.05 eV wide. Within that stretch it comes nearest at 3.40 eV, where ε is −0.93 + 7.7i at 9° from a and 0.93 + 8.2i nearly perpendicular to the ab plane."]}, "run_times": {"this_property": ["r²SCAN single point with independent-particle optics (9 atoms, 576 k-points, 288-point k-mesh for the optics, 120 bands, k·p interpolation between the k-points): 2.2 min on 4 vCPUs (AMD EPYC)."]}}